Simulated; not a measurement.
{"fragment": "BOC(CH3)(CHC(CH3)(O))", "formula": "BC5H7O2", "face": "Ru(10-15)", "about": "Part of a network of reactions for the thermal atomic layer deposition of Ru on itself. The slab was cut from the crystal at rev-vdW-DF2's lattice (a = 2.711, c = 4.276 Å), and is 7.2 Å thick, with its lowest 50% of atoms held. It has narrow (0001) terraces, between steps of both close-packed sorts. In rev-vdW-DF2's tests of this slab with Cl, CO and an adatom, a finer k-mesh than the energies' moved an energy of adsorption by up to 0.01 eV (0.6%), a wider cell (where the site was the same) by 0.01 eV (0.6%), and more held layers by 0.13 eV (7.0%), where the percentages are of those energies' mean size.", "method": "Plane-wave PAW DFT. rev-vdW-DF2 made the structures and vibrations, from starts that learned potentials proposed, and r²SCAN+rVV10, optB88-vdW and RPBE are single points on those structures. optB88-vdW is close kin to rev-vdW-DF2, so their agreement shows little, and RPBE has no dispersion, so it binds large fragments too weakly. A star marks what is adsorbed. Each fragment is alone in its cell on a clean face, where a film that grows is crowded and rough. Energies are electronic, with no zero-point energy unless they say so. The slab is Ru80, with its lowest 40 atoms held, in a cell of 1.35 nm² by 25 Å, with a dipole correction. Its k-mesh is 2×2 shifted for structures and 3×3 for energies, which are extrapolated from a Gaussian smearing of 0.2 eV. Each energy had a search for lower electronic states. rev-vdW-DF2's also tested for a magnet, and the other methods have spin only where it found one. Free molecules and solids were relaxed in rev-vdW-DF2 too, in cells and meshes of their own, and each method has one cutoff for them and the slab. Atoms count as bonded within 1.22 times the sum of their covalent radii plus 0.1 Å, and hollows of different stacking aren't told apart. Wavenumbers are with the slab held still, so by the reduced mass the stretch of a bond to one of its atoms is too low, by up to about half where that atom is much the lighter.", "search": "The learned potential PET-MAD relaxed 112 starts, which were made by docking it at random sites. It then tried 96 changes to the lowest. Another learned potential relaxed 144 more starts. DFT relaxed 5 of the proposed structures.", "known_errors": ["Against 9 binding energies of H, O and small molecules on Ru, Rh and Ir, derived from measurements, the mean absolute error was 0.33 eV (29% of the mean size) in rev-vdW-DF2, 0.49 (43%) in r²SCAN+rVV10, 0.33 (29%) in optB88-vdW and 0.29 (25%) in RPBE. In rev-vdW-DF2, all of them were too strong. RPBE's error is mostly that of NH₃ and two alkanes, which it binds too weakly or not at all. In rev-vdW-DF2, 7 differences between them of over 0.2 eV (0.61 on average) were 25% off, and 100% had the right sign. So rev-vdW-DF2 missed our pass mark (0.2 eV and 25%, with differences under 50% off and 85% right in sign). Trends between faces are barely tested. No measured case had a halogen, a precursor or a large ligand, or was on Mo or a compound.", "A random 75 early fragments were searched again, about three times as hard and from another seed. In rev-vdW-DF2 that found a state over 0.1 eV lower (3% of a mean formation energy) in 6 of them, by at most 0.8 eV. The larger ones among them had had about 50 to 65 starts on PET-MAD, where later ones have 112."], "first_starts_that_became_something_else_on_PET-MAD": {"cyclo[BC(CH3)(CHC(CH3)(O))O]*": 23, "BOC(CC(CH3)(O))(CH3)* + H*": 1}, "formation_energy_eV": {"reaction": "BH3(g) + 2 H2O(g) + 5 CH4(g) → BOC(CH3)(CHC(CH3)(O))* + 10 H2(g)", "rev-vdW-DF2": 0.98, "r²SCAN+rVV10": 1.3, "optB88-vdW": 1.0, "RPBE": 3.61, "range": "2.63 eV, 153% of their mean size (0.32 eV without RPBE)", "signs": "agree"}, "in_rev-vdW-DF2": {"bonded": "B to 3 Ru; C to 1 Ru (×2); O to 1 Ru", "bonds_to_the_slab_Å": {"B1–Ru(s)": [2.16, 2.16, 2.25], "C3–Ru(s)": [2.17], "C8–Ru(s)": [2.23], "O15–Ru(s)": [2.02]}, "own_bonds_Å": {"B1–O2": 1.38, "O2–C3": 1.43, "C3–C4": 1.5, "C3–C8": 1.44, "C8–C10": 1.42, "C10–C11": 1.5, "C10–O15": 1.3}, "bader_charge_e": -0.44, "bader_charges_e": {"B1": 0.78, "O2": -1.3, "C3": 0.36, "C4": 0.04, "C8": -0.12, "C10": 0.7, "C11": 0.01, "O15": -1.07}, "work_function_eV": {"clean": 4.87, "with_it": 4.49}, "d_band_centre_of_the_bonded_atoms_when_clean_eV": -1.45, "largest_move_of_a_slab_atom_Å": 0.1, "wavenumbers_cm-1": "58 83 87 116 144 178 197 219 231 306 314 321 351 371 375 465 476 574 615 771 806 877 950 983 991 1002 1071 1130 1196 1249 1335 1342 1345 1392 1406 1412 1424 1455 2897 2931 2960 2972 2990 3039 3066", "poses_and_their_eV_above_it_on_the_structures_mesh": [["B to 3 Ru; C to 1 Ru (×2); O to 1 Ru", 0.0], ["B to 4 Ru; C to 1 Ru (×2); O to 1 Ru", 0.0], ["B to 4 Ru; C to 1 Ru (×3); O to 2 Ru", 0.01], ["B to 4 Ru; C to 1 Ru (×3); O to 1 Ru", 0.04]], "structure_Å": "B1 0.00 0.00 0.18; O2 0.28 -0.17 1.52; C3 1.28 -1.17 1.69; C4 0.68 -2.46 2.20; H5 0.22 -2.28 3.19; H6 1.44 -3.25 2.30; H7 -0.10 -2.82 1.52; C8 2.59 -0.79 2.16; H9 3.18 -1.58 2.62; C10 3.16 0.51 2.17; C11 4.56 0.70 2.69; H12 5.10 1.44 2.08; H13 4.49 1.11 3.71; H14 5.13 -0.24 2.72; O15 2.49 1.60 1.90; Ru(s) 0.05 1.43 -1.44; Ru(s) 0.34 -1.32 -1.50; Ru(s) -2.07 -0.18 -0.68; Ru(s) 2.56 -1.07 -0.05; Ru(s) 2.32 1.68 -0.11"}, "run_times": ["a search for a fragment's poses with the learned potential PET-MAD (95 atoms): 963 s on 16 vCPUs (Intel Xeon).", "relaxations with a learned potential, and not DFT (95 atoms): 35 s on one shared H100.", "rev-vdW-DF2 relaxation of a slab, 6 runs (80 to 95 atoms): 45 to 644 s each on 16 vCPUs (AMD EPYC, Intel Xeon).", "rev-vdW-DF2 single point on a slab, with a search for lower electronic states, 4 runs (80 to 95 atoms): 31 to 1,354 s each on 16 vCPUs (AMD EPYC, Intel Xeon).", "r²SCAN+rVV10 single point on a slab, with a search for lower electronic states, 2 runs (80 to 95 atoms): 170 to 1,050 s each on 16 vCPUs (AMD EPYC, Intel Xeon).", "optB88-vdW single point on a slab, with a search for lower electronic states, 2 runs (80 to 95 atoms): 45 to 282 s each on 16 vCPUs (AMD EPYC, Intel Xeon).", "RPBE single point on a slab, with a search for lower electronic states, 2 runs (80 to 95 atoms): 39 to 333 s each on 16 vCPUs (AMD EPYC, Intel Xeon).", "rev-vdW-DF2 force constants of an adsorbate by finite differences in the DFT code, 3 runs (95 atoms): 1,302 to 2,582 s each on 16 vCPUs (AMD EPYC, Intel Xeon)."]}